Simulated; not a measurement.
{"formula": "Cu5Zn2Si", "space_group": "I4/mmm", "property": "plasma frequency and Fermi velocity", "method": {"name": "r²SCAN", "program": "The DFT code and BoltzTraP2 26.3.1", "known_error": "In our tests on 28 metals, its plasma frequencies missed the measured ones by 13% in the median and were mostly too high, most of all in the magnets Fe and FeSn, at 1.7 and 2.6 times the measured."}, "notes": ["BoltzTraP2 interpolated the bands from 1368 irreducible k-points. The sums over the Fermi surface are at 300 K, without spin–orbit coupling. The plasma frequency is Drude's, unscreened. All electrons are taken to have one mean free path λ, which isn't calculated. Correlations that make electrons heavier are left out."], "structure": {"cell": {"a": 3.744, "c": 13.73}, "sites": [["Cu", "2a", 0, 0, 0], ["Cu", "8g", 0, 0.5, 0.1205], ["Zn", "4e", 0, 0, 0.2472], ["Si", "2b", 0, 0, 0.5]], "relaxed_in": "r²SCAN", "starting_structure": "a calculated one from the Alexandria database"}, "values": {"plasma_frequency_eV": 7.97, "rms_fermi_velocity_1e5_m_per_s": 11.0, "resistivity_times_mean_free_path_1e-16_ohm_m2": 8.75, "lowest_plasma_frequency_eV": 7.89, "highest_plasma_frequency_eV": 8.0, "resistivity_times_mean_free_path_along_best_axis_1e-16_ohm_m2": 8.62, "resistivity_times_mean_free_path_along_worst_axis_1e-16_ohm_m2": 9.04}, "ground_state": {"method": "r²SCAN", "program": "dft", "energy_above_hull_meV_per_atom": 27, "magnetic_order": "none"}, "notes_on_the_results": {"notes": ["The plasma frequency is 8.00 eV in the ab plane and 7.89 along c, with a root mean square of 7.97. On their own k-mesh, these sums have 0.24 states per eV and atom at the Fermi level.", "The resistivity times λ is 8.62 × 10⁻¹⁶ Ω m² in the ab plane and 9.04 along c, with a harmonic mean of 8.75."]}, "run_times": {"this_property": ["r²SCAN single point with band energies, 2 runs (8 atoms, 512 k-points): 16 s (bands at 87 k-points) and 23 s (bands at 212 k-points) on 4 vCPUs (AMD EPYC).", "r²SCAN single point with band energies, 6 runs (8 atoms, 512 k-points): from 9 s (bands at 320 k-points) to 16 s (bands at 684 k-points) on 16 vCPUs (AMD EPYC), summing to 70 s.", "BoltzTraP2, band interpolation and Boltzmann transport, 4 runs (8 atoms): from 13 s (6 bands, 212 irreducible k-points) to 20 s (6 bands, 1,368 irreducible k-points) on 4 vCPUs (Intel Xeon), summing to 60 s.", "Together these used 25 vCPU-minutes."]}}